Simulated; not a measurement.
{"formula": "Fe3Pt", "space_group": "Pm-3m", "property": "surface energy and work function", "of": {"face": "(1 1 0)", "terminations": ["FePt, with 2 Fe at 1.32 Å beneath it as cut", "2 Fe, with FePt at 1.32 Å beneath it as cut"]}, "method": {"name": "r²SCAN on a slab", "program": "dft", "known_error": "In our r²SCAN tests on four faces of Fe and Ni, work functions were 0.25 to 1.0 eV too low, and Fe's mean surface energy matched measurement; other magnets' are untested."}, "notes": ["The slab was started in the crystal's magnetic order, and no other was tried at the face.", "The surface stress is rough: in our test on one face of a metal, it went from 0.8 to 1.9 N/m with the mesh and the thickness.", "The moments are sizes, for each element's outermost atoms, however deep those lie. Each is within a sphere whose radius is about 0.4 of its atom's shortest bond, so a change in that bond at the face changes the value by that alone.", "The cut breaks 30.2 Fe–Fe (2.65 Å) and 30.2 Fe–Pt (2.65 Å) bonds per nm², for the two new faces together.", "The slab's two sides differ, so its energy and stress are their means, and any pair of numbers is in the order of the terminations.", "The slab is bare and stoichiometric. A learned potential (PET-OMat) chose its cut and starting positions, from which r²SCAN relaxed it, with its middle held. A reconstruction may have been missed, and no other thickness was tried.", "The values leave out spin–orbit coupling.", "The remaining notes are on the crystal's structure and ground state.", "A real form can lie above another if it is made at high pressure or temperature. DFT can also misrank two forms, as r²SCAN puts rutile above anatase, and hcp Co above bcc.", "r²SCAN puts the magnetic metals Cr, Fe and Co too low in energy beside many of their compounds, so one that has been made can seem unstable, most of all where that element is among its competing phases.", "r²SCAN can give a metal moments that are too large, or that the real one lacks, and can choose the wrong order."], "caution": "The crystal's structure or ground state is in some doubt; see the notes after the results.", "structure": {"cell": {"a": 3.746}, "sites": [["Fe", "3c", 0, 0.5, 0.5], ["Pt", "1a", 0, 0, 0]], "relaxed_in": "r²SCAN", "starting_structure": "a measured one from the Crystallography Open Database", "slab": {"atoms": 16, "thickness_A": 10.6, "surface_cell": {"a": 3.75, "b": 5.3, "gamma": 90.0}}}, "values": {"mean_surface_energy_J_per_m2": 2.15, "work_function_eV": [4.35, 4.01], "mean_tensile_surface_stress_averaged_over_directions_N_per_m": 0.9, "outer_atoms_move_out_from_slab_middle_A": [{"Fe": -0.01, "Pt": -0.1}, {"Fe": -0.26}], "moment_within_spheres_of_topmost_atoms_μB": [{"Fe": 3.31, "Pt": 0.45}, {"Fe": 3.13, "Pt": 0.4}], "their_moment_within_spheres_in_the_crystal_μB": [{"Fe": 3.11, "Pt": 0.38}, {"Fe": 3.11, "Pt": 0.38}]}, "ground_state": {"method": "r²SCAN", "program": "dft", "energy_above_hull_meV_per_atom": 52, "magnetic_order": "ferromagnetic"}, "notes_on_the_results": {"notes": ["Another cut of this face gives 2.22 J/m².", "The remaining notes are on the crystal's structure and ground state.", "The crystal lies 52 meV per atom above another structure of this formula, one from Alexandria in space group Pm-3n."]}, "run_times": {"this_property": ["The learned potential PET-OMat, first guess at the structure, which DFT may not use (4 atoms): 7 s on 4 vCPUs (AMD EPYC).", "The learned potential PET-OMat, screening and relaxations of candidate slabs, 3 runs (at most 96 atoms): from 22 s (1 face) to 1.7 min (8 faces) on 16 vCPUs, summing to 2.6 min.", "r²SCAN relaxation in a fixed cell, 4 runs (spin-polarised, cell with vacuum): from 47 s (20 atoms, 49 k-points, 4 steps) to 11 min (32 atoms, 35 k-points, 6 steps) on 16 vCPUs, summing to 16 min.", "r²SCAN single point, 5 runs (spin-polarised): from 45 s (20 atoms, 121 k-points, cell with vacuum) to 3.1 min (32 atoms, 88 k-points, cell with vacuum) on 16 vCPUs (AMD EPYC), summing to 10 min.", "r²SCAN single point, 3 runs (4 atoms, spin-polarised): from 42 s (4,050 k-points) to 2.3 min (4,125 k-points) on 4 vCPUs (AMD EPYC), summing to 5.0 min.", "Together these used 7.9 vCPU-hours.", "These runs were for 4 cuts of its faces together."]}}